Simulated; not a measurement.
{"formula": "BaLa3", "space_group": "P4/mmm", "property": "optical response and colour of a metal", "method": {"name": "r²SCAN", "program": "dft", "known_error": "In our tests on 21 metals, its reflectance near 633 nm missed the measured one by 4 percentage points in the median, but by 19 to 28 in copper, TiN and AuAl₂, and in an earlier test by 38 in VN."}, "notes": ["The spectrum is that of independent particles, without local fields or spin–orbit coupling. The free electrons' damping isn't calculated, but taken as 0.1 eV. The transitions between bands are smeared by 0.1 eV, and their lifetimes, which would smooth peaks and dips, are left out.", "A reflectance is a flat surface's at normal incidence, and the colour is that of its mirror reflection in daylight. They and ε are means over polarisations. The film is free-standing and has that mean ε, and the sunlight is AM1.5G. The sphere is far smaller than the wavelength, and a value for a range is a mean over photon energy.", "These are the figures of the magnetic order that is given, and can change much with that order. The plasma energy and colour can be far off if the moments are false. r²SCAN misplaces the f levels of La, so the transitions from or to them are unreliable.", "The lowest plasmon is taken as the first energy at which ε₁ rises through zero with an ε₂ under 2, or under 5 if that zero is sharp. The strongest peak of energy loss can lie far higher. Over 8 eV ε₁ often grazes zero, so the plasmon can be many eV wide, and another zero could have counted. Its energy hasn't been tested against measurement."], "caution": "The crystal's structure or ground state is in some doubt; see the notes after the results.", "structure": {"cell": {"a": 3.831, "c": 11.947}, "sites": [["Ba", "1a", 0, 0, 0], ["La", "1b", 0, 0, 0.5], ["La", "2h", 0.5, 0.5, 0.2887]], "relaxed_in": "r²SCAN", "starting_structure": "a calculated one from the Alexandria database"}, "values": {"unscreened_plasma_energy_of_free_electrons_eV": 2.43, "least_unscreened_plasma_energy_over_polarisations_eV": 1.91, "polarisation_of_plasmon_and_onset": "across c", "lowest_plasmon_eV": 8.24, "interband_onset_eV": null, "reflectance_percent": {"450 nm": 65, "550 nm": 63, "633 nm": 65, "650 nm": 65}, "permittivity_at_633_nm": {"ε1": -9.8, "ε2": 18}, "interband_ε2": {"0.5 eV": 65, "0.75 eV": 51, "1 eV": 42, "1.25 eV": 42, "1.5 eV": 30, "2 eV": 17, "3 eV": 6.9, "5 eV": 2.4}, "plasmonic_quality_−ε1/ε2_at_633_nm": 0.54, "colour_CIELAB": {"L*": 84, "a*": 0, "b*": -1, "C*": 1}, "sunlight_absorbed_by_an_opaque_piece_percent": 35, "daylight_through_a_10_nm_film_percent": 26, "width_of_hyperbolic_range_eV": 0.0, "absorption_of_a_small_sphere_in_water_um2_per_um3": {"400 to 700 nm": 20, "700 to 1350 nm": 4.2}, "mean_interband_ε2_from_800_to_2500_nm": 46}, "ground_state": {"method": "r²SCAN", "program": "dft", "energy_above_hull_meV_per_atom": 64, "magnetic_order": "antiferromagnetic"}, "notes_on_the_results": {"notes": ["The free electrons' plasma energy is 2.43 eV (2.7 across c and 1.9 along c). The plasmon is given for light polarised across c, where the crystal conducts best. That polarisation's ε₁ first rises through zero at 0.31 eV, but with an ε₂ of 60 that is too damped to count as a plasmon. The lowest zero that is sharp, or has little loss, is the plasmon at 8.24 eV.", "Up to 8 eV, the mean ε₂ of the transitions between bands has a local peak of 69 at 0.6 eV. For light polarised across c, the ε₂ of the transitions between bands is already over 1 at 0.3 eV, the lowest energy that is looked at, so no onset is given. A clear window, in which it stays under 1 just above the plasmon, is looked for only where the plasmon lies under 5 eV.", "The absorption of a small sphere of it in water has no strong, clear peak between 0.5 and 5 eV, but rises to 190 μm² per μm³ by 5 eV. The sphere's plasmon needs ε₁ near −3.5 and a small ε₂.", "The remaining notes are on the crystal's structure and ground state.", "DFT often gives a metal weak moments that the real one lacks, so this one's may not be real."]}, "run_times": {"this_property": ["r²SCAN single point with independent-particle optics (4 atoms, 1,152 k-points, 111 bands, k·p interpolation between the k-points, spin-polarised): 7.4 min on 4 vCPUs (Intel Xeon)."]}}